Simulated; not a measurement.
{"formula": "NbOBr3", "space_group": "P-42_1m", "property": "orbital make-up of the electronic states", "method": {"name": "r²SCAN+rVV10, with Löwdin's projections of the states", "program": "our DFT code", "known_error": "In our tests on 61 crystals, our DFT code and VASP agreed within 0.05 eV on a centre and 1 point on a share nine times in ten, but another choice of orbitals often changes a share by 10 to 60% of itself, and typically moves a centre by 0.1 eV, or by 0.3 for an early metal's d and 0.7 for a metal's p."}, "notes": ["Our DFT code projects the states on free atoms' orbitals, made orthogonal by Löwdin's method, and our own script averages over energy, so counts and shares are approximate.", "A shell's centre is the mean energy of the middle 80% of its filled states, over all its element's atoms, and its marks are the means around their 10% and 90% points. Its count includes its share of the bonds, so a formally empty shell has one too.", "What a shell has below the lowest energy that is counted, as in the 2s bands of N, O and F, is left out, so its count can be short.", "Energies are from the valence-band top, and states are counted down to −12 eV. A shell may have gaps between its marks, so its centre is a mean and needn't be a level. Weight in a distant band can pull a mark far out, and the centre too.", "The shares of the highest filled and the lowest empty state are means over any states that are degenerate with them. Those within 0.3 eV can differ, since a flatter band nearby can outweigh that state.", "The rest of the states lies in shells that aren't named, such as most elements' outer s, or in no orbital, as between the atoms. Most metals' empty p shells aren't projected on, so their neighbours' counts and shares take in part of that weight.", "These states are calculated without spin–orbit coupling, which would split Br 4p.", "The remaining notes are on the crystal's structure and ground state.", "The gap of a halide in r²SCAN+rVV10 is typically 25 to 35% too narrow, by our tests."], "values": {"filled_shells": {"Nb 4d": {"electrons_per_atom": 3.0, "centre_eV": -3.03, "lower_mark_eV": -4.7, "upper_mark_eV": -1.1}, "O 2p": {"electrons_per_atom": 4.7, "centre_eV": -3.17, "lower_mark_eV": -5.1, "upper_mark_eV": -1.0}, "Br 4p": {"electrons_per_atom": 5.2, "centre_eV": -1.44, "lower_mark_eV": -3.2, "upper_mark_eV": -0.3}}, "shares_within_0.3_eV_of_the_valence_band_top_percent": {"Br 4p": 92, "O 2p": 6, "Nb 4d": 2, "the rest": 1}, "shares_within_0.3_eV_of_the_conduction_band_bottom_percent": {"Nb 4d": 71, "Br 4p": 26, "the rest": 3}, "shares_of_the_highest_filled_state_percent": {"Br 4p": 99}, "shares_of_the_lowest_empty_state_percent": {"Nb 4d": 70, "Br 4p": 26, "the rest": 4}}, "structure": {"cell": {"a": 11.576, "c": 3.884}, "sites": [["Nb", "4e", 0.1255, 0.6255, 0.204], ["O", "4e", 0.1153, 0.6153, 0.7458], ["Br", "4e", 0.3933, 0.8933, 0.7381], ["Br", "8f", 0.1058, 0.8346, 0.2532]], "relaxed_in": "r²SCAN+rVV10", "starting_structure": "a calculated one from the Materials Project"}, "ground_state": {"method": "r²SCAN+rVV10", "program": "our DFT code", "energy_above_hull_meV_per_atom": 0, "magnetic_order": "none"}, "run_times": {"this_property": ["Our DFT code, r²SCAN+rVV10 single point with density of states (20 atoms, 63 k-points, 350-point k-mesh for the density of states): 53 s on 16 vCPUs (AMD EPYC)."]}}